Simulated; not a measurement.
{"formula": "C16H19BrFeO3", "space_group": "P2_1", "property": "band gap", "method": {"name": "HSE06, without phonons or spin–orbit coupling, but for the values that name the coupling", "program": "dft", "known_error": "In our tests on crystals of molecules or rare-gas atoms, HSE06's gap was 2 to 4.6 eV narrower than our G₀W₀'s and 3.8 narrower than one measured band gap, though 0.3 above one edge of absorption."}, "notes": ["If this gap lies between the filled and the empty d levels of Fe, HSE06 may overstate it, since in pyrite it sets such levels over 1 eV farther apart than GW does (Zhang and Jiang, 2021, Front. Chem. 9, 747972).", "HSE06's band edges were sought on its k-mesh, at points where the ground state's bands lie at or near their edges, and where its own levels pointed to a narrower gap. So a place that symmetry doesn't fix is usually taken from those bands, and is only rough.", "Coordinates of k are in the reciprocal axes of the conventional cell."], "structure": {"cell": {"a": 9.029, "b": 8.546, "c": 9.646, "beta": 93.53}, "sites": [["Fe", "2a", 0.2436, -0.0038, 0.0924], ["H", "2a", 0.0334, 0.4964, 0.4686], ["H", "2a", 0.0553, 0.5623, 0.969], ["H", "2a", 0.0797, 0.8402, 0.3732], ["H", "2a", 0.1128, 0.979, 0.8212], ["H", "2a", 0.1188, 0.2109, 0.5124], ["H", "2a", 0.1494, 0.651, 0.5331], ["H", "2a", 0.1778, 0.2392, 0.2658], ["H", "2a", 0.2452, 0.3076, 0.0054], ["H", "2a", 0.2963, 0.7447, 0.9151], ["H", "2a", 0.2921, 0.4125, 0.4514], ["H", "2a", 0.3356, 0.4603, 0.6283], ["H", "2a", 0.3605, 0.0076, 0.3619], ["H", "2a", 0.3298, 0.7645, 0.6578], ["H", "2a", 0.3765, 0.1691, 0.7245], ["H", "2a", 0.4045, 0.1611, 0.544], ["H", "2a", 0.431, 0.9061, 0.7603], ["H", "2a", 0.4678, 0.8803, 0.5824], ["H", "2a", 0.4716, 0.1202, 0.9397], ["H", "2a", 0.4577, 0.4348, 0.8423], ["C", "2a", 0.0008, 0.3771, 0.7114], ["C", "2a", 0.0249, 0.9687, 0.0328], ["C", "2a", 0.067, 0.8763, 0.1521], ["C", "2a", 0.1141, 0.9244, 0.9224], ["C", "2a", 0.1168, 0.5303, 0.5512], ["C", "2a", 0.1832, 0.7751, 0.1128], ["C", "2a", 0.1954, 0.2575, 0.5955], ["C", "2a", 0.2129, 0.8034, 0.9714], ["C", "2a", 0.2477, 0.4189, 0.5541], ["C", "2a", 0.2687, 0.1897, 0.2126], ["C", "2a", 0.3037, 0.2254, 0.074], ["C", "2a", 0.3218, 0.1443, 0.6219], ["C", "2a", 0.3653, 0.0667, 0.2631], ["C", "2a", 0.3802, 0.8802, 0.6566], ["C", "2a", 0.4215, 0.1249, 0.0384], ["C", "2a", 0.46, 0.0268, 0.1549], ["O", "2a", 0.051, 0.5286, 0.6822], ["O", "2a", 0.1196, 0.268, 0.7214], ["O", "2a", 0.2673, 0.9891, 0.617], ["Br", "2a", 0.2744, 0.6194, 0.2282]], "relaxed_in": "r²SCAN+rVV10", "starting_structure": "a measured one from the Crystallography Open Database"}, "values": {"band_gap_eV": 4.97, "gap_type": "indirect, but nearly direct", "valence_top_at": "Γ", "conduction_bottom_at": "zone-boundary point k = (0, 0.5, 0.5)", "least_direct_gap_eV": 4.99, "least_direct_gap_at": "near k = (0, 0.42, 0.33)", "band_gap_with_spin_orbit_eV": 4.93}, "ground_state": {"method": "r²SCAN+rVV10", "program": "dft", "energy_above_hull_meV_per_atom": 242, "band_gap_eV": 3.21, "magnetic_order": "none"}, "notes_on_the_results": {"notes": ["The gap with spin–orbit coupling is HSE06's, less the 0.04 eV that the coupling takes from the gap in r²SCAN on this structure.", "The remaining notes are on the crystal's structure and ground state.", "Its volume ends 7% smaller than in the measured structure from which it began. The calculation leaves out thermal and zero-point expansion."]}, "run_times": {"this_property": ["HSE06 single point with band energies (80 atoms, 8 k-points, bands at 6 k-points): 45 s on 32 vCPUs (Intel Xeon).", "r²SCAN single point, 2 runs (80 atoms): 24 s (3×3×3 k-mesh) and 27 s (54 k-points) on 16 vCPUs.", "r²SCAN single point with band energies, 2 runs (80 atoms, 3×3×3 k-mesh): 39 s (bands at 45 k-points) and 63 s (bands at 27 k-points) on 16 vCPUs.", "r²SCAN+SOC single point with band energies (80 atoms, 3×3×3 k-mesh, with a search for the band edges over many further k-points): 5.0 min on 16 vCPUs (Intel Xeon).", "Together these used 2.4 vCPU-hours.", "Of these, the runs added for a study of the band edges with spin–orbit coupling (methods run: r²SCAN, r²SCAN+SOC) used 2.0 vCPU-hours.", "A calculation may also rest on runs that weren't added for it."]}}